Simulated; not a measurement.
{"step": "WF5* → WF4* + F*", "face": "W(110)", "about": "Part of a network of reactions for the thermal atomic layer deposition of W on itself. The slab was cut from the crystal at rev-vdW-DF2's lattice (a = 3.172 Å), and is 6.7 Å thick, with its lowest 50% of atoms held. In rev-vdW-DF2's tests of this slab with Cl, CO and an adatom, a finer k-mesh than the energies' moved an energy of adsorption by up to 0.04 eV (2.1%), a wider cell (where the site was the same) by 0.010 eV (0.5%), and more held layers by 0.02 eV (0.8%), where the percentages are of those energies' mean size.", "method": "Plane-wave PAW DFT in our DFT code. rev-vdW-DF2 made the structures and vibrations, from starts that learned potentials proposed, and r²SCAN+rVV10, optB88-vdW and RPBE are single points on those structures. optB88-vdW is close kin to rev-vdW-DF2, so their agreement shows little, and RPBE has no dispersion, so it binds large fragments too weakly. A star marks what is adsorbed. Each fragment is alone in its cell on a clean face, where a film that grows is crowded and rough. Energies are electronic, with no zero-point energy unless they say so. The slab is W64, with its lowest 32 atoms held, in a cell of 1.14 nm² by 25 Å, with a dipole correction. Its k-mesh is 3×3 for structures and 3×3 for energies, which are extrapolated from a Gaussian smearing of 0.2 eV. Each energy had a search for lower electronic states. rev-vdW-DF2's also tested for a magnet, and the other methods have spin only where it found one. Wavenumbers are with the slab held still, so by the reduced mass the stretch of a bond to one of its atoms is too low, by up to about half where that atom is much the lighter. Reactants and products are each at their lowest found, and apart, from runs that aren't among those timed here. Atoms count as bonded within 1.22 times the sum of their covalent radii plus 0.1 Å, and hollows of different stacking aren't told apart.", "search": "The learned potential PET-MAD began 18 scans and 40 guesses with the bonds half made, and refined the lowest, which it also tried at 24 other places. Another learned potential climbed from 32 copies of the lowest tops. DFT tried 2 of the lowest paths, and a lower one may exist. Moves between sites and conformers are taken to be faster than the step. One calculator jumped between all these structures, which is the likely cause of any warning on its trajectory's energy.", "known_errors": ["Against 15 barriers of small molecules on Ru, Rh, Ir and NiAl, derived from measurements (three are those of functionals that match molecular beams, one of them RPBE), the mean absolute error was 0.41 eV (46% of the mean size) in rev-vdW-DF2, 0.50 (55%) in r²SCAN+rVV10, 0.35 (39%) in optB88-vdW and 0.16 (18%) in RPBE. On average rev-vdW-DF2 put the 7 from the gas 0.56 eV (77%) too low, the 5 splittings on the surface 0.29 eV (31%) too low and the 3 recombinations 0.28 eV (22%) too high. In rev-vdW-DF2, 29 differences between them of over 0.2 eV (0.87 on average) were 58% off, and 86% had the right sign. So rev-vdW-DF2 missed our pass mark (0.2 eV and 25%, with differences under 50% off and 85% right in sign). RPBE met it. Trends between faces are barely tested. No measured case had a halogen, a precursor or a large ligand, or was on Mo or a silicide.", "In all 26 whole reactions that were checked against tabulated enthalpies (of metal halides, carbonyls and RuO₄), all four methods put the way from the gaseous precursor to the film too far uphill, by a mean 1.6 to 1.9 eV a molecule (47% to 57% of the mean size). Their spread doesn't show this error, and how it's shared among the steps is unknown.", "A random 162 steps were searched again on PET-MAD alone, about three times as hard and from another seed. In rev-vdW-DF2 its top was over 0.1 eV lower (about 14% of a typical barrier) in 24, and that much higher in 11. Only 10 of the lower ones were converged saddles that lead to the products, and those were at most 0.5 eV lower.", "As a test of the program alone, VASP made r²SCAN+rVV10 single points on the same structures for 1099 steps of smaller fragments without spin. Its barriers differed from our DFT code's by a mean 0.004 eV (0.6% of their mean size), and by at most 0.03."], "outcome": "The top is a saddle that was converged on DFT's forces, with a negative curvature along its mode. DFT relaxations from its two sides gave the structures before and after it. Those could stop at 0.05 eV/Å, so either may be a shelf and no true minimum. The saddle's mode hardly changes the reacting W–F distance, so it's mainly another motion, such as a turn, a slide or an approach to the slab.", "top_above_the_reactants_eV": {"rev-vdW-DF2": 0.29, "r²SCAN+rVV10": 0.28, "optB88-vdW": 0.28, "RPBE": 0.35, "range": "0.07 eV, 23% of their mean size (0.01 eV without RPBE)"}, "reaction_energy_eV": {"rev-vdW-DF2": -0.54, "r²SCAN+rVV10": -0.55, "optB88-vdW": -0.55, "RPBE": -0.55, "range": "0.01 eV, 2% of their mean size (0.01 eV without RPBE)", "signs": "agree"}, "rates": {"about": "By transition-state theory, at kT/h over the highest in free energy of the top and the two sides, with no tunnelling, diffusion or count of equivalent paths. Where two fragments meet, a constant is per site, and is to be multiplied by both coverages. The adsorbate's atoms vibrate harmonically on a rigid slab, with imaginary modes and those under 50 cm⁻¹ raised to that, which understates the entropy of what is loosely bound.", "°C": [200, 300, 400], "forward": {"rev-vdW-DF2_zero_point_change_to_the_top_eV": 0.0, "rev-vdW-DF2_prefactor_over_the_top_at_300_°C_per_s": "1.9e+12", "log10_rate_constant_per_s": {"rev-vdW-DF2": [9.2, 9.8, 10.1], "r²SCAN+rVV10": [9.3, 9.9, 10.2], "optB88-vdW": [9.3, 9.9, 10.2], "RPBE": [8.5, 9.2, 9.6], "range": [0.8, 0.7, 0.6], "range_without_RPBE": [0.1, 0.1, 0.1]}}, "backward": {"rev-vdW-DF2_zero_point_change_to_the_top_eV": 0.01, "rev-vdW-DF2_prefactor_over_the_top_at_300_°C_per_s": "6.5e+11", "log10_rate_constant_per_s": {"rev-vdW-DF2": [2.9, 4.5, 5.5], "r²SCAN+rVV10": [2.9, 4.5, 5.5], "optB88-vdW": [2.9, 4.4, 5.5], "RPBE": [2.1, 3.8, 5.0], "range": [0.8, 0.7, 0.5], "range_without_RPBE": [0.0, 0.1, 0.0]}}}, "in_rev-vdW-DF2": {"apart": {"WF5*": "W to 4 W; F to 1 W (×4)", "WF4*": "W to 4 W; F to 1 W (×3)", "F*": "F to 2 W"}, "along_the_path": {"before": {"eV_against_the_top_on_the_structures_mesh": -0.3, "parting_W1–F2_Å": 2.0, "bonded": "W to 4 W; F to 1 W (×4)"}, "top": {"eV_against_the_top_on_the_structures_mesh": 0.0, "parting_W1–F2_Å": 2.09, "bonded": "W to 4 W; F to 1 W (×4)"}, "after": {"eV_against_the_top_on_the_structures_mesh": -0.78, "parting_W1–F2_Å": 3.97, "bonded": "W to 4 W; F to 2 W; F to 1 W (×3)"}}, "at_the_top": {"bonds_to_the_slab_Å": {"W1–W(s)": [2.57, 2.86, 2.98, 3.08], "F2–W(s)": [2.21], "F3–W(s)": [2.23], "F4–W(s)": [2.14], "F5–W(s)": [2.19]}, "own_bonds_Å": {"W1–F2": 2.09, "W1–F3": 2.0, "W1–F4": 2.05, "W1–F5": 1.99, "W1–F6": 1.9}, "bader_charge_e": -1.43, "bader_charges_e": {"W1": 1.88, "F2": -0.69, "F3": -0.67, "F4": -0.68, "F5": -0.67, "F6": -0.6}, "work_function_eV": {"clean": 5.02, "with_it": 5.47}, "d_band_centre_of_the_bonded_atoms_when_clean_eV": 0.0, "largest_move_of_a_slab_atom_Å": 0.14, "wavenumbers_cm-1": "60i 56 90 124 147 168 179 220 252 258 292 316 358 394 441 463 494 600", "structure_Å": "W1 0.00 0.00 2.16; F2 -0.47 -2.03 2.04; F3 1.78 -0.91 2.29; F4 -1.42 1.48 2.26; F5 1.21 1.58 2.23; F6 -0.90 -0.36 3.80; W(s) -0.82 -1.17 0.03; W(s) -1.62 1.46 0.13; W(s) 2.00 -1.08 0.08; W(s) 1.13 1.56 0.04"}}, "run_times": ["a search for a fragment's poses with the learned potential PET-MAD (70 atoms): 422 s on 16 vCPUs (Intel Xeon).", "a search for a step's saddles with the learned potential PET-MAD (70 atoms): 355 s on 16 vCPUs (Intel Xeon).", "rev-vdW-DF2 search for a saddle and its ends in our DFT code, with the learned potential PET-MAD choosing the steps, 2 runs (70 atoms): 2,227 to 4,433 s each on 16 vCPUs (Intel Xeon).", "rev-vdW-DF2 relaxation of a slab in our DFT code (64 atoms): 78 s on 16 vCPUs (Intel Xeon).", "rev-vdW-DF2 single point on a slab in our DFT code, with a search for lower electronic states, 3 runs (64 to 70 atoms): 122 to 407 s each on 16 vCPUs (AMD EPYC, Intel Xeon).", "r²SCAN+rVV10 single point on a slab in our DFT code, with a search for lower electronic states, 2 runs (64 to 70 atoms): 151 to 159 s each on 16 vCPUs (AMD EPYC).", "optB88-vdW single point on a slab in our DFT code, with a search for lower electronic states, 2 runs (64 to 70 atoms): 45 to 78 s each on 16 vCPUs (AMD EPYC).", "RPBE single point on a slab in our DFT code, with a search for lower electronic states, 2 runs (64 to 70 atoms): 29 to 41 s each on 16 vCPUs (AMD EPYC).", "searches for saddles and their ends with a learned potential, and not DFT (70 atoms): 26 s on one shared H100.", "rev-vdW-DF2 force constants of an adsorbate by finite differences in our DFT code (70 atoms): 1,371 s on 16 vCPUs (Intel Xeon)."]}